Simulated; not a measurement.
{"formula": "NiAl2O4", "space_group": "P4_122", "property": "relaxed structure and formation energy", "method": {"name": "r²SCAN+U (U = 2.4 eV on Ni)", "program": "dft", "known_error": "On oxides and halides with a U in our tests, it missed measured formation enthalpies by 0.03 eV per atom and volumes by 1% on average. Its competing phases and elements may have used any of our builds. Put on one zero, their energies agreed within 0.13 meV per atom in nine of ten, but about one magnetic run in fifty ended in another state."}, "notes": ["A learned potential took the relaxation's first steps, and DFT finished it. No distortion of lower symmetry was looked for, except any that an order of spins or orbitals brings, so the crystal may be unstable against one.", "The hull is built from a list of measured and predicted phases of these elements, in the same method. Most of those were relaxed by a learned potential and then loosely by DFT, which in a few left the potential's cell as it was.", "The energies of the metals with a U, and of O₂, F₂ and Cl₂, each have a shift that is fitted to measured formation enthalpies.", "A label such as Al1 counts that element's sites, in the structure's order.", "The formation energy is relative to Ni's fitted energy, fcc Al and O₂'s fitted energy.", "Its gap is called direct or indirect in the zone of the magnetic cell, which is twice as large as the crystal's primitive cell and folds its bands.", "In our tests on oxides of divalent Mn or Ni, the gap in r²SCAN with a U was mostly too narrow, by up to 1.8 eV.", "r²SCAN+U can choose the wrong magnetic order, or give one to a crystal that really has none."], "values": {"formation_energy_eV_per_atom": -2.794, "energy_above_hull_meV_per_atom": 0, "band_gap_eV": 4.34, "gap_is_direct": false, "least_direct_gap_eV": 4.4, "density_g_per_cm3": 4.52, "volume_Å3_per_atom": 9.28, "magnetic_order": "antiferromagnetic", "kind_of_order_is_decided_in_this_method": true, "net_moment_μB_per_formula_unit": 0.0, "dimensions_of_bonding": 3, "is_polar": false, "nearest_neighbours_Å": {"Al–O": 1.78, "Ni–O": 2.03}, "neighbours": {"Ni": "6 O (2 at 2.03 and 4 at 2.06 Å) [NiO₆ octahedron, angles 84 to 97°]", "Al1": "6 O (2 at 1.89, 2 at 1.91 and 2 at 1.94 Å) [AlO₆ octahedron, angles 84 to 93°]", "Al2": "4 O (2 at 1.78 and 2 at 1.81 Å) [AlO₄ tetrahedron]", "O1": "2 Al at 1.78 and 1.89 Å and 2 Ni at 2.03 and 2.06 Å", "O2": "3 Al (1 at 1.81, 1 at 1.91 and 1 at 1.94 Å) and 1 Ni at 2.06 Å"}, "shortest_distances_of_other_pairs_Å": {"Ni–Ni": 2.82, "Ni–Al": 2.84, "Al–Al": 2.86}, "lowest_mixture_of_other_formulas": [{"formula": "Al2O3", "space_group": "R-3c", "share_of_atoms": 0.714, "formation_energy_eV_per_atom": -3.397, "structure_is_from": "the Materials Project"}, {"formula": "NiO", "space_group": "Fm-3m", "share_of_atoms": 0.286, "formation_energy_eV_per_atom": -1.234, "structure_is_from": "the Materials Project"}], "energy_above_that_mixture_meV_per_atom": -15}, "measured": ["Measured on NiAl2O4 (Fd-3m): density 4.45 g/cm³ (293 K).", "Measured on NiAl2O4 (spinel, Fd-3m): density 4.45 g/cm³.", "Measured on NiAl2O4 (Fd-3m): formation enthalpy -1921 kJ/mol, or -2.844 eV/atom (298 K, Kubaschewski's thermochemical tables).", "Measured on NiAl2O4 (Fd-3m): formation enthalpy -459.25 kcal/mol (298 K).", "Measured on NiAl2O4 (cubic, Fd-3m): formation enthalpy -1920.5 kJ/mol (298 K).", "Measured on NiAl2O4 (spinel, Fd-3m): optical gap 3.34 eV (ceramic, 298 K, direct-transition plot, UV-Vis absorption)."], "structure": {"cell": {"a": 5.699, "c": 7.998}, "sites": [["Ni", "4a", 0, 0.247, 0], ["Al", "4b", 0.5, 0.2457, 0], ["Al", "4c", 0.2551, 0.2551, 0.375], ["O", "8d", 0.0103, 0.2671, 0.7428], ["O", "8d", 0.2662, 0.4915, 0.9883]], "relaxed_in": "r²SCAN+U (U = 2.4 eV on Ni)", "before_relaxation": {"source": "a calculated one from the Open Quantum Materials Database", "space_group": "P4_122", "cell": {"a": 5.691, "c": 7.993}, "sites": [["Ni", "4a", 0, 0.2463, 0], ["Al", "4b", 0.5, 0.2451, 0], ["Al", "4c", 0.2549, 0.2549, 0.375], ["O", "8d", 0.0102, 0.2652, 0.7441], ["O", "8d", 0.2646, 0.4909, 0.9889]]}}, "notes_on_the_results": {"notes": ["Through its 6 O, Ni shares edges with 2 Ni and 4 Al, and corners with 6 Al. Through its 6 O, Al1 shares edges with 4 Ni and 2 Al, and corners with 6 Al (Al–O–Al 125 to 130°). Through its 4 O, Al2 shares corners with 6 Ni and 6 Al (Al–O–Al 125 to 130°).", "Another structure of this formula, one from the Materials Project in space group Imma, lies 20 meV per atom above the crystal.", "The relaxed crystal is itself among the listed phases, one from OQMD.", "Occupations of the d shells' natural orbitals, out of 1 for each spin, with U = 2.4 eV on Ni: Ni, majority 1.00 × 5 and minority 1.00 × 3, 0.15 × 2."]}, "run_times": {"relaxation_and_ground_state": ["The learned potential PET-OMat, first guess at the structure, which DFT may not use (28 atoms): 11 s on 4 vCPUs (AMD EPYC).", "r²SCAN+U single point, 7 runs: from 12 s (28 atoms, 36 k-points, light settings) to 29 s (56 atoms, 16 k-points, spin-polarised, light settings) on 4 vCPUs (AMD EPYC), summing to 2.4 min.", "r²SCAN+U single point, 8 runs (spin-polarised): from 10 s (28 atoms, 36 k-points, light settings) to 34 s (56 atoms, 96 k-points) on 16 vCPUs (AMD EPYC), summing to 2.2 min.", "r²SCAN+U relaxation (28 atoms, 36 k-points, spin-polarised, 5 steps): 11 s on 16 vCPUs (AMD EPYC).", "r²SCAN+U single point with band energies, 3 runs (56 atoms, 96 k-points, spin-polarised): from 43 s (bands at 6 k-points) to 80 s (bands at 30 k-points) on 16 vCPUs (AMD EPYC), summing to 2.9 min.", "Together these used 95 vCPU-minutes."]}}